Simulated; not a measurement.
{"title": "Diffusion of Li through Mo, by vacancies", "series": ["Guests in Mo, on the host's site", "Li in elemental metals, on the host's site"], "method": "Plane-wave PAW DFT in our DFT code, in a neutral periodic cell of the ideal crystal, of fixed size, at 0 K, with no zero-point energy or spin–orbit coupling. The learned potential PET-OMat-S 1.0 proposed starting structures, and gives none of the values. r²SCAN relaxed them with quicker settings: a 2×2×2 k-mesh, a smearing of 0.2 eV, coarser grids, larger cores for a host's late metals, and plane waves that fade out around 390 eV. r²SCAN's energies are single points at those structures, on a 5×5×5 mesh (interpolated from a coarser one) with that cutoff at 450 eV and a search for lower electronic and magnetic states, and are extrapolated from a smearing of 0.1 eV to none. PBEsol, RPBE and optB86b-vdW gave single points on the coarse mesh, with spin only where r²SCAN has moments and with those structures stretched to each one's own lattice, and take r²SCAN's correction for the mesh.", "search": "The potential found 4 forms and tried 16 paths between them. r²SCAN then made 5 relaxations, screened the saddles that could matter by single points, and made 3 climbing-image elastic bands, from bent starts. No saddle's vibrations were calculated. The search allows one vacancy, within 5.0 Å of the guest, and at most one host atom on a wrong site, so it leaves out clusters of vacancies. This is diffusion through the perfect lattice, while in a real film grain boundaries are often much faster.", "definitions": "The migration barrier is the highest saddle of the lowest path found on which the guest can travel without end, over the defect's lowest form. The pair has to travel as a whole, so the vacancy must also get round the guest, or leave it and come back. A binding energy is positive where the two attract. The activation energies are the highest saddle over the lone guest on its site, with and without the cost of making the vacancy, and hold at low temperature while few guests are paired. But where a vacancy costs less than the binding energy, most guests on these sites are paired in equilibrium, so the one with equilibrium vacancies counts from the pair, and equals the migration barrier. Clusters aren't allowed for. A guest that prefers another sort of site has to pay that difference too. A removed host atom joins the host. A relaxation volume is by how much the defect would swell a free crystal, and directions are on the conventional cell's three axes.", "known_errors": "Against measurements, the main method's activation energies were 7% off on average (0.23 eV, and at worst 32% too low, for Pt in Pt) for self-diffusion in 9 metals, and 6% off on average (0.22 eV, and at worst 17% too high, for Al in Zr) for 14 solutes in Ni, W, Ti and Zr. Differences between guests in one host were off by 0.28 eV, which is 74% of their mean size, and 10 of the 11 over 0.3 eV had the right sign. That misses our mark for the differences. The barrier wasn't checked apart from the other terms. In tests, a final mesh 1.6 times as dense moved 9 barriers by 0.01 eV on average (0.4% of their size, and 0.03 eV at most), and 21 vacancies' formation energies by 0.03 eV on average (1.4% of their size, and 0.13 eV at most). Cells of twice the size moved 14 barriers by 0.09 eV on average (3.0% of their size, and 0.39 eV at most), and 12 vacancies' formation energies by 0.07 eV on average (2.3% of their size, and 0.29 eV at most). VASP in our DFT code's place moved 7 barriers by 0.01 eV on average (0.3% of their size, and 0.02 eV at most), and 4 vacancies' formation energies by 0.01 eV on average (0.3% of their size, and 0.02 eV at most). The search can miss a lower path or form. Of 53 routes that a test searched again, twice as hard and with other potentials, 4 ended with a saddle or a resting form over 0.1 eV lower, and 2 with one that much higher, by up to 23% of the barrier. Binding energies are less sure in proportion. The denser mesh moved 7 of them by 0.03 eV on average (9% of their size, and 0.06 eV at most), and the larger cells moved 10 by 0.04 eV (10%, and 0.14 eV at most).", "host": {"name": "Mo", "structure": "body-centred cubic", "space_group": "Im-3m (229)", "r²SCAN lattice constants, Å": [3.151, 3.151, 3.151], "r²SCAN bulk modulus, GPa": 273, "supercell": "108 sites, at least 13.37 Å from their images"}, "values": {"migration barrier, eV": {"r²SCAN": 1.35, "PBEsol": 1.24, "RPBE": 1.19, "optB86b-vdW": 1.19}, "vacancy's formation energy, eV": {"r²SCAN": 3.11, "PBEsol": 2.98, "RPBE": 2.79, "optB86b-vdW": 2.9}, "activation energy with equilibrium vacancies, eV": {"r²SCAN": 4.42, "PBEsol": 4.25, "RPBE": 3.97, "optB86b-vdW": 4.11}, "binding energy of the lowest pair, eV": {"r²SCAN": 0.04, "PBEsol": -0.03, "RPBE": 0.01, "optB86b-vdW": -0.02}, "activation energy at a fixed concentration of vacancies, eV": {"r²SCAN": 1.31, "PBEsol": 1.27, "RPBE": 1.18, "optB86b-vdW": 1.21}, "r²SCAN binding energy of a pair 4.46 Å apart, eV": -0.07, "the path's highest hop that moves the guest": {"in which": "the guest moves 2.52 Å", "its top over the lowest pair, eV": {"r²SCAN": 0.51, "PBEsol": 0.48, "RPBE": 0.46, "optB86b-vdW": 0.46}}, "directions": "That barrier is for travel in all three dimensions.", "agreement": "r²SCAN, PBEsol, RPBE and optB86b-vdW put the migration barrier from 1.19 to 1.35 eV, a spread of 12% of r²SCAN's value."}, "rates": {"about": "Each is log₁₀ of a rate in s⁻¹, as ν exp(−E/kT) with that functional's energy. ν is 3.1 THz, the frequency in a sine-shaped well of the limiting hop's r²SCAN height, length and mass. That leaves out the entropy and the number of equivalent hops, which can add two or more decades, and an error of 0.1 eV is 0.75 decades at 400 °C.", "one pair's passages over the highest saddle": {"100 °C": {"r²SCAN": -5.7, "PBEsol": -4.3, "RPBE": -3.6, "optB86b-vdW": -3.6}, "400 °C": {"r²SCAN": 2.4, "PBEsol": 3.2, "RPBE": 3.6, "optB86b-vdW": 3.5}, "800 °C": {"r²SCAN": 6.2, "PBEsol": 6.7, "RPBE": 6.9, "optB86b-vdW": 6.9}}, "one guest atom's, with equilibrium vacancies": {"100 °C": {"r²SCAN": -47.1, "PBEsol": -44.9, "RPBE": -41.1, "optB86b-vdW": -43.0}, "400 °C": {"r²SCAN": -20.6, "PBEsol": -19.3, "RPBE": -17.2, "optB86b-vdW": -18.3}, "800 °C": {"r²SCAN": -8.2, "PBEsol": -7.5, "RPBE": -6.2, "optB86b-vdW": -6.8}}}, "the lowest form, in r²SCAN": {"form": "The guest is on a site of Mo, 0.1 Å from its centre. Empty site: Mo (2.6 Å from the guest).", "guest's nearest atoms' distances, Å": {"Mo": [2.73, 2.73, 2.73, 2.76, 2.76, 2.76, 2.84, 3.05, 3.05, 3.06, 3.17, 3.17, 3.17]}, "guest's Bader charge, e": 0.83, "guest's Bader volume, Å³": 3.1, "guest's moment, μB": 0.0, "relaxation volume, Å³": -8.0, "atoms around the guest (x y z from it, Å)": "Mo -1.65 -1.54 1.54; Mo 1.54 -1.54 -1.65; Mo 1.54 1.65 1.54; Mo -1.63 1.62 1.52; Mo 1.52 1.62 -1.63; Mo -1.63 -1.52 -1.63; Mo -1.64 1.64 -1.64; Mo -0.05 0.05 3.05; Mo 3.05 0.05 -0.05; Mo -0.05 -3.06 -0.05; Mo -3.17 0.06 -0.06; Mo -0.06 0.06 -3.17; Mo -0.06 3.17 -0.06"}, "the highest saddle, in r²SCAN": {"on a hop in which": "an atom of Mo moves 2.66 Å", "that atom's nearest atoms' distances, Å": {"Mo": [2.64, 2.66, 2.66, 2.67, 2.67, 2.7, 3.26, 3.26, 3.28], "Li": [3.43]}, "guest's nearest atoms' distances, Å": {"Mo": [2.7, 2.72, 2.72, 2.78, 2.78, 2.8, 2.9, 3.04, 3.04, 3.06, 3.19, 3.21, 3.21, 3.43]}, "guest's Bader charge, e": 0.83, "guest's Bader volume, Å³": 3.1, "guest's moment, μB": 0.0, "relaxation volume, Å³": -7.6, "atoms around the guest (x y z from it, Å)": "Mo 1.47 1.72 1.47; Mo 1.49 -1.53 -1.69; Mo -1.69 -1.53 1.49; Mo 1.48 1.65 -1.68; Mo -1.68 1.65 1.48; Mo -1.67 -1.50 -1.67; Mo -1.68 1.65 -1.68; Mo 3.04 0.09 -0.11; Mo -0.11 0.09 3.04; Mo -0.10 -3.06 -0.10; Mo -0.10 3.19 -0.10; Mo -0.10 0.07 -3.21; Mo -3.21 0.07 -0.10; Mo 2.39 -0.58 2.39"}, "path": {"about": "Energies here are r²SCAN's with the quicker settings, over form A, which is the lowest with the final ones. These hops can be repeated without end, and each round advances the guest by 1.58 Å along [0 1 0] on average.", "forms": {"A": {"energy, eV": 0.0, "form": "The guest is on a site of Mo, 0.1 Å from its centre. Empty site: Mo (2.6 Å from the guest)."}, "B": {"energy, eV": 0.09, "form": "The guest is on a site of Mo, 0.0 Å from its centre. Empty site: Mo (4.5 Å from the guest)."}}, "hops": [{"from": "A", "to": "B", "in which": "an atom of Mo moves 2.66 Å", "top, eV": 1.33}, {"from": "B", "to": "A", "in which": "an atom of Mo moves 2.66 Å", "top, eV": 1.33}, {"from": "A", "to": "A", "in which": "the guest moves 2.52 Å", "top, eV": 0.51}]}, "run_times": ["r²SCAN relaxation of the perfect supercell, in our DFT code (108 atoms): 127 s on 16 vCPUs (AMD EPYC).", "r²SCAN single points at the full cutoff, on the fine mesh with a search for lower electronic states, and on the coarse mesh, in our DFT code, 8 runs (107 to 108 atoms): 882 to 1,881 s each on 16 vCPUs (AMD EPYC).", "single points in PBEsol, RPBE, optB86b-vdW, in our DFT code, 4 runs (107 to 108 atoms): 163 to 1,510 s each on 8 vCPUs (AMD EPYC, Intel Xeon).", "relaxations of a reference crystal or molecule in each functional, in our DFT code, 4 runs (1 to 2 atoms): 5 to 16 s each on 8 vCPUs (AMD EPYC, Intel Xeon).", "a search for forms and paths with the learned potential PET-OMat-S 1.0, which only proposes structures (107 atoms): 128 s on 8 vCPUs (Intel Xeon).", "a stretch of the search for the lowest path, which is many r²SCAN relaxations and elastic bands, in our DFT code (107 atoms): 1,808 s on 16 vCPUs (Intel Xeon).", "a search for single sites' forms with the learned potential PET-OMat-S 1.0, which only proposes structures, 2 runs (107 to 108 atoms): 45 to 127 s each on 4 vCPUs (AMD EPYC).", "r²SCAN relaxations of one site, in our DFT code, 2 runs (107 to 108 atoms): 173 to 197 s each on 8 vCPUs (AMD EPYC)."]}